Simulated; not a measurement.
{"formula": "Cs6Dy21S34Cl", "space_group": "C2/m", "property": "orbital make-up of the electronic states", "method": {"name": "r²SCAN+rVV10, with Löwdin's projections of the states", "program": "our DFT code", "known_error": "In our tests on 61 crystals, our DFT code and VASP agreed within 0.05 eV on a centre and 1 point on a share nine times in ten, but another choice of orbitals often changes a share by 10 to 60% of itself, and typically moves a centre by 0.1 eV, or by 0.3 for an early metal's d and 0.7 for a metal's p."}, "notes": ["Our DFT code projects the states on free atoms' orbitals, made orthogonal by Löwdin's method, and our own script averages over energy, so counts and shares are approximate.", "A shell's centre is the mean energy of the middle 80% of its filled states, over all its element's atoms, and its marks are the means around their 10% and 90% points. Its count includes its share of the bonds, so a formally empty shell has one too.", "Energies are from the valence-band top, and states are counted down to −17 eV. A shell may have gaps between its marks, so its centre is a mean and needn't be a level. Weight in a distant band can pull a mark far out, and the centre too.", "The shares of the highest filled and the lowest empty state are means over any states that are degenerate with them. Those within 0.3 eV can differ, since a flatter band nearby can outweigh that state.", "The rest of the states lies in shells that aren't named, such as most elements' outer s, or in no orbital, as between the atoms. Most metals' empty p shells aren't projected on, so their neighbours' counts and shares take in part of that weight.", "The empty d shell of Cs isn't projected on, so the other atoms' shares take in part of that weight.", "The d shell of Dy is wide enough to take in part of the neighbours' states, so its weight in the filled states can be too high.", "These states are calculated without spin–orbit coupling, which would split Cs 5p.", "The remaining notes are on the crystal's structure and ground state.", "Dy is calculated as trivalent, with its 4f electrons held in the core, so their moment and levels are left out. Its PAW file is pslibrary's, regenerated with an added f projector that was set by agreement with VASP.", "The gap in r²SCAN+rVV10 is usually too narrow, but the 4f levels that are left out, above all Pr's and Tb's, can really lie inside a wide gap, and make the real one narrower still."], "structure": {"cell": {"a": 17.134, "b": 19.498, "c": 12.983, "beta": 128.68}, "sites": [["Cs", "4i", 0.2686, 0, 0.4154], ["Cs", "8j", 0.0716, 0.3773, 0.7294], ["Dy", "2a", 0, 0, 0], ["Dy", "4g", 0, 0.1986, 0], ["Dy", "4g", 0, 0.4003, 0], ["Dy", "4h", 0, 0.1002, 0.5], ["Dy", "4i", 0.2571, 0, 0.7427], ["Dy", "8j", 0.1278, 0.2005, 0.3766], ["Dy", "8j", 0.1371, 0.1018, 0.8934], ["Dy", "8j", 0.2454, 0.2089, 0.751], ["S", "4i", 0.0739, 0, 0.6924], ["S", "4i", 0.1843, 0, 0.0612], ["S", "4i", 0.442, 0, 0.8197], ["S", "8j", 0.051, 0.1003, 0.1816], ["S", "8j", 0.0607, 0.1938, 0.6889], ["S", "8j", 0.07, 0.2971, 0.1862], ["S", "8j", 0.183, 0.1041, 0.5632], ["S", "8j", 0.1843, 0.1982, 0.0635], ["S", "8j", 0.1886, 0.2987, 0.5578], ["S", "8j", 0.1894, 0.3999, 0.0764], ["Cl", "2d", 0, 0.5, 0.5]], "relaxed_in": "r²SCAN+rVV10", "starting_structure": "a measured one from the Crystallography Open Database"}, "values": {"filled_shells": {"Cs 5p": {"electrons_per_atom": 6.0, "centre_eV": -7.38, "lower_mark_eV": -7.5, "upper_mark_eV": -7.3}, "Dy 5d": {"electrons_per_atom": 1.8, "centre_eV": null, "lower_mark_eV": null, "upper_mark_eV": -1.1}, "S 3p": {"electrons_per_atom": 4.8, "centre_eV": -1.71, "lower_mark_eV": -3.1, "upper_mark_eV": -0.6}, "Cl 3p": {"electrons_per_atom": 5.8, "centre_eV": -1.89, "lower_mark_eV": -2.3, "upper_mark_eV": -1.7}}, "shares_within_0.3_eV_of_the_valence_band_top_percent": {"S 3p": 90, "Dy 5d": 8, "the rest": 2}, "shares_within_0.3_eV_of_the_conduction_band_bottom_percent": {"Dy 5d": 81, "S 3p": 11, "the rest": 9}, "shares_of_the_highest_filled_state_percent": {"S 3p": 91, "Dy 5d": 8, "the rest": 1}, "shares_of_the_lowest_empty_state_percent": {"Dy 5d": 81, "S 3p": 10, "the rest": 9}}, "ground_state": {"method": "r²SCAN+rVV10", "program": "our DFT code", "energy_above_hull_meV_per_atom": 0, "magnetic_order_without_4f_moments": "none"}, "notes_on_the_results": {"notes": ["Part of Dy 5d lies far down, among the s bands, which pull its lower mark down to −11.4 eV, and can pull its centre too, which comes out at −3.14 eV, so neither is given as a value.", "The highest energy at which Cs 5p holds most of the states is −7.27 eV, and the next band begins 3.45 eV above that."]}, "run_times": {"this_property": ["Our DFT code, r²SCAN+rVV10 single point with density of states (62 atoms, 3×3×3 k-mesh, 150-point k-mesh for the density of states): 11 min on 16 vCPUs (AMD EPYC)."]}}